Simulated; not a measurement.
{"formula": "MgCuIn", "space_group": "Pnma", "property": "orbital make-up of the electronic states", "method": {"name": "r²SCAN, with Löwdin's projections of the states", "program": "our DFT code", "known_error": "In our tests on 61 crystals, our DFT code and VASP agreed within 0.05 eV on a centre and 1 point on a share nine times in ten, but another choice of orbitals often changes a share by 10 to 60% of itself, and typically moves a centre by 0.1 eV, or by 0.3 for an early metal's d and 0.7 for a metal's p."}, "notes": ["Our DFT code projects the states on free atoms' orbitals, made orthogonal by Löwdin's method, and our own script averages over energy, so counts and shares are approximate.", "A shell's centre is the mean energy of the middle 80% of its filled states, over all its element's atoms, and its marks are the means around their 10% and 90% points. Its count includes its share of the bonds, so a formally empty shell has one too.", "Energies are from the Fermi level, and states are counted down to −12 eV, or −17 for In 5s and In 5p. A shell may have gaps between its marks, so its centre is a mean and needn't be a level. Weight in a distant band can pull a mark far out, and the centre too.", "Densities of states are of both spins, and are converged to about 5%, except beside narrow peaks and in dips. Those at the Fermi level are averaged over about 0.1 eV, so beside a steep edge they take in its tail.", "The rest of the states lies in shells that aren't named, such as most elements' outer s, or in no orbital, as between the atoms. Most metals' empty p shells aren't projected on, so their neighbours' counts and shares take in part of that weight.", "These states are calculated without spin–orbit coupling, which would split In 5p."], "structure": {"cell": {"a": 8.538, "b": 4.343, "c": 6.346}, "sites": [["Mg", "4c", 0.1151, 0.25, 0.2165], ["Cu", "4c", 0.393, 0.25, 0.9903], ["In", "4c", 0.1455, 0.25, 0.7405]], "relaxed_in": "r²SCAN", "starting_structure": "a calculated one from the Alexandria database"}, "values": {"filled_shells": {"Cu 3d": {"electrons_per_atom": 9.8, "centre_eV": -3.48, "lower_mark_eV": -4.1, "upper_mark_eV": -2.8}, "In 5s": {"electrons_per_atom": 1.5, "centre_eV": -5.74, "lower_mark_eV": -8.1, "upper_mark_eV": -1.8}, "In 5p": {"electrons_per_atom": 3.0, "centre_eV": -2.57, "lower_mark_eV": -5.7, "upper_mark_eV": -0.5}}, "states_at_the_fermi_level_per_eV_per_atom": 0.31, "mean_states_per_eV_per_atom_in_ranges_from_the_fermi_level": {"−1.5 to 0 eV": 0.37, "−0.3 to 0 eV": 0.32, "0 to 0.3 eV": 0.31, "0 to 1.5 eV": 0.29}, "shares_at_the_fermi_level_percent": {"In 5p": 65, "Cu 3d": 8, "In 5s": 7, "the rest": 21}, "states_at_the_fermi_level_per_eV_per_atom_of_its_element": {"Cu 3d": 0.073, "In 5s": 0.061, "In 5p": 0.6}}, "ground_state": {"method": "r²SCAN", "program": "our DFT code", "energy_above_hull_meV_per_atom": 24, "magnetic_order": "none"}, "notes_on_the_results": {"notes": ["Within 1.5 eV of the Fermi level the density of states, per eV and atom and averaged over about 0.1 eV, is highest (0.45) at −1.00 eV. Within 1.5 eV of the Fermi level it is lowest (0.23) at the upper end of that range."]}, "run_times": {"this_property": ["Our DFT code, r²SCAN single point with density of states (12 atoms, 192 k-points, 1,320-point k-mesh for the density of states): 34 s on 16 vCPUs (Intel Xeon)."]}}